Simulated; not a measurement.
{"series": "Ru(tmm)(CO)3* → Ru(CH2C(CH)CH2)(CO)3* + H* (tmm is trimethylenemethane, C4H6), on the clean faces of conductors", "what_changes": "the face", "about": "These values are gathered from the members' own records, and the series may have further members that aren't given here. A pair of members is compared in the methods that have both. The methods disagree on it if two put it in opposite orders, each by more than any stated margin, and it's otherwise too close to tell if one is within that margin. Signs are counted likewise. A percentage is null where the mean size is within the margin. Agreement between methods doesn't show that they're right.", "quantities": [{"quantity": "the reaction's energy, in eV", "methods_and_checks": ["Plane-wave PAW DFT. rev-vdW-DF2 made the structures and vibrations, from starts that learned potentials proposed, and r²SCAN+rVV10, optB88-vdW and RPBE are single points on those structures. optB88-vdW is close kin to rev-vdW-DF2, so their agreement shows little, and RPBE has no dispersion, so it binds large fragments too weakly. A star marks what is adsorbed. Each fragment is alone in its cell on a clean face, where a film that grows is crowded and rough. Energies are electronic, with no zero-point energy unless they say so. Against 9 binding energies of H, O and small molecules on Ru, Rh and Ir, derived from measurements, the mean absolute error was 0.33 eV (29% of the mean size) in rev-vdW-DF2, 0.49 (43%) in r²SCAN+rVV10, 0.33 (29%) in optB88-vdW and 0.29 (25%) in RPBE. In rev-vdW-DF2, all of them were too strong. RPBE's error is mostly that of NH₃ and two alkanes, which it binds too weakly or not at all. In rev-vdW-DF2, 7 differences between them of over 0.2 eV (0.61 on average) were 25% off, and 100% had the right sign. So rev-vdW-DF2 missed our pass mark (0.2 eV and 25%, with differences under 50% off and 85% right in sign). Trends between faces are barely tested. No measured case had a halogen, a precursor or a large ligand, or was on Mo or a compound. In all 26 whole reactions that were checked against tabulated enthalpies (of metal halides, carbonyls and RuO₄), all four methods put the way from the gaseous precursor to the film too far uphill, by a mean 1.6 to 1.9 eV a molecule (47% to 57% of the mean size). Their spread doesn't show this error, and how it's shared among the steps is unknown."], "members": [{"member": "CsCl-type RuSi(110)", "note": "Ru(tmm)(CO)3* is taken as it lands from the gas, with no full bond from its Ru to the slab. A form with one may be much lower, and may be the one in which it lands on another face.", "rev-vdW-DF2": -1.39, "r²SCAN+rVV10": -1.42, "optB88-vdW": -1.24, "RPBE": -0.07}, {"member": "Ru(0001)", "note": "Ru(CH2C(CH)CH2)(CO)3* has a ligand that touches its Ru only by another atom than the usual C, which is 2.76 Å away.", "rev-vdW-DF2": -0.92, "r²SCAN+rVV10": -1.0, "optB88-vdW": -0.76, "RPBE": -0.58}, {"member": "Ru(10-11)", "rev-vdW-DF2": -0.74, "r²SCAN+rVV10": -0.79, "optB88-vdW": -0.74, "RPBE": -0.68}, {"member": "Ru(10-15)", "rev-vdW-DF2": -0.66, "r²SCAN+rVV10": -0.69, "optB88-vdW": -0.62, "RPBE": -0.69}, {"member": "RuAl(100)", "note": "Ru(tmm)(CO)3* is taken as it lands from the gas, with no full bond from its Ru to the slab. A form with one may be much lower, and may be the one in which it lands on another face.", "rev-vdW-DF2": -1.3, "r²SCAN+rVV10": -1.12, "optB88-vdW": -1.3, "RPBE": -1.16}, {"member": "RuAl(110)", "note": "Ru(tmm)(CO)3* has a pose 0.35 eV lower in rev-vdW-DF2 that counts as broken, though its Ru–C distance is only 2.81 Å, so its energy depends on where a bond is taken to end. Ru(CH2C(CH)CH2)(CO)3* has a ligand that touches its Ru only by another atom than the usual C, which is 2.57 Å away.", "rev-vdW-DF2": -1.48, "r²SCAN+rVV10": -1.9, "optB88-vdW": -1.26, "RPBE": -0.95}], "agreement": {"margin": 0.05, "all methods but RPBE": {"on_each_member's_sign": {"agree": 6, "disagree": 0}, "on_each_pair's_order": {"agree": 11, "disagree": 1, "too_close_to_tell": 3}}, "all methods": {"on_each_member's_sign": {"agree": 6, "disagree": 0}, "on_each_pair's_order": {"agree": 6, "disagree": 7, "too_close_to_tell": 2}}, "r²SCAN+rVV10 against rev-vdW-DF2": {"on_each_member's_sign": {"agree": 6, "disagree": 0}, "on_each_pair's_order": {"agree": 15, "disagree": 0}, "mean_difference": -0.0717, "mean_absolute_difference_as_percent_of_the_mean_size": 12.2, "mean_absolute_difference_in_changes_between_members_as_percent_of_their_mean_size": 49.3}, "optB88-vdW against rev-vdW-DF2": {"on_each_member's_sign": {"agree": 6, "disagree": 0}, "on_each_pair's_order": {"agree": 11, "disagree": 1, "too_close_to_tell": 3}, "mean_difference": 0.095, "mean_absolute_difference_as_percent_of_the_mean_size": 8.8, "mean_absolute_difference_in_changes_between_members_as_percent_of_their_mean_size": 26.3}, "RPBE against rev-vdW-DF2": {"on_each_member's_sign": {"agree": 6, "disagree": 0}, "on_each_pair's_order": {"agree": 7, "disagree": 7, "too_close_to_tell": 1}, "mean_difference": 0.393, "mean_absolute_difference_as_percent_of_the_mean_size": 37.3, "mean_absolute_difference_in_changes_between_members_as_percent_of_their_mean_size": 130.0}}}, {"quantity": "the barrier, as the rise from the reactants to the highest of them, the top and the products, in eV", "methods_and_checks": ["Plane-wave PAW DFT. rev-vdW-DF2 made the structures and vibrations, from starts that learned potentials proposed, and r²SCAN+rVV10, optB88-vdW and RPBE are single points on those structures. optB88-vdW is close kin to rev-vdW-DF2, so their agreement shows little, and RPBE has no dispersion, so it binds large fragments too weakly. A star marks what is adsorbed. Each fragment is alone in its cell on a clean face, where a film that grows is crowded and rough. Energies are electronic, with no zero-point energy unless they say so. Against 15 barriers of small molecules on Ru, Rh, Ir and NiAl, derived from measurements (three are those of functionals that match molecular beams, one of them RPBE), the mean absolute error was 0.41 eV (46% of the mean size) in rev-vdW-DF2, 0.50 (55%) in r²SCAN+rVV10, 0.35 (39%) in optB88-vdW and 0.16 (18%) in RPBE. On average rev-vdW-DF2 put the 7 from the gas 0.56 eV (77%) too low, the 5 splittings on the surface 0.29 eV (31%) too low and the 3 recombinations 0.28 eV (22%) too high. In rev-vdW-DF2, 29 differences between them of over 0.2 eV (0.87 on average) were 58% off, and 86% had the right sign. So rev-vdW-DF2 missed our pass mark (0.2 eV and 25%, with differences under 50% off and 85% right in sign). RPBE met it. Trends between faces are barely tested. No measured case had a halogen, a precursor or a large ligand, or was on Mo or a silicide. In all 26 whole reactions that were checked against tabulated enthalpies (of metal halides, carbonyls and RuO₄), all four methods put the way from the gaseous precursor to the film too far uphill, by a mean 1.6 to 1.9 eV a molecule (47% to 57% of the mean size). Their spread doesn't show this error, and how it's shared among the steps is unknown."], "members": [{"member": "CsCl-type RuSi(110)", "note": "Ru(tmm)(CO)3* is taken as it lands from the gas, with no full bond from its Ru to the slab. A form with one may be much lower, and may be the one in which it lands on another face. ", "rev-vdW-DF2": 0.9, "r²SCAN+rVV10": 0.97, "optB88-vdW": 1.0, "RPBE": 1.24}, {"member": "Ru(0001)", "note": "Ru(CH2C(CH)CH2)(CO)3* has a ligand that touches its Ru only by another atom than the usual C, which is 2.76 Å away.", "rev-vdW-DF2": 0.36, "r²SCAN+rVV10": 0.38, "optB88-vdW": 0.49, "RPBE": 0.59}, {"member": "Ru(10-11)", "rev-vdW-DF2": 0.55, "r²SCAN+rVV10": 0.57, "optB88-vdW": 0.63, "RPBE": 0.63}, {"member": "Ru(10-15)", "note": "On PET-MAD the molecule broke as it landed in 10 of 64 tries, so it probably also has a faster way to split than this one.", "r²SCAN+rVV10": 0.73, "optB88-vdW": 0.83, "RPBE": 0.84}, {"member": "RuAl(100)", "note": "Ru(tmm)(CO)3* is taken as it lands from the gas, with no full bond from its Ru to the slab. A form with one may be much lower, and may be the one in which it lands on another face.", "r²SCAN+rVV10": 1.33, "optB88-vdW": 1.34, "RPBE": 1.46}, {"member": "RuAl(110)", "note": "Ru(tmm)(CO)3* has a pose 0.35 eV lower in rev-vdW-DF2 that counts as broken, though its Ru–C distance is only 2.81 Å, so its energy depends on where a bond is taken to end. Ru(CH2C(CH)CH2)(CO)3* has a ligand that touches its Ru only by another atom than the usual C, which is 2.57 Å away.", "r²SCAN+rVV10": 0.23, "optB88-vdW": 0.4, "RPBE": 0.43}]}]}